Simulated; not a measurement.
{"formula": "C11H8AuCl2N", "space_group": "Cc", "property": "Mössbauer parameters", "of": {"nucleus": "197Au"}, "method": {"name": "r²SCAN+rVV10", "program": "dft", "known_error": "Those of linear gold(I) were 11 to 38% too small, and those of square-planar gold(III) up to 1.9 mm/s off, most of all where the measured one is near zero."}, "notes": ["Spin–orbit coupling is left out, which can move the gradients at and beside Au. In our tests it moved some heavy elements' by next to nothing, and Bi's in Bi₂Se₃ by over half.", "The remaining notes are on the crystal's structure and ground state.", "In a crystal of molecules, the gap in r²SCAN+rVV10 was typically 35 to 45% narrower than by G₀W₀ in our tests."], "structure": {"cell": {"a": 14.044, "b": 10.048, "c": 7.336, "beta": 93.78}, "sites": [["N", "4a", 0.0028, 0.1747, 0.0056], ["H", "4a", 0.0571, 0.4915, 0.9242], ["H", "4a", 0.1219, 0.2595, 0.9064], ["H", "4a", 0.1659, 0.4264, 0.2532], ["H", "4a", 0.2373, 0.3532, 0.6981], ["H", "4a", 0.2541, 0.2207, 0.1923], ["H", "4a", 0.3031, 0.1739, 0.6266], ["H", "4a", 0.3932, 0.0222, 0.0353], ["H", "4a", 0.4164, 0.2334, 0.0791], ["Au", "4a", 0.0486, 0.0178, 0.4856], ["C", "4a", 0.0154, 0.4075, 0.9652], ["C", "4a", 0.0524, 0.2803, 0.9551], ["C", "4a", 0.2364, 0.4333, 0.2026], ["C", "4a", 0.2766, 0.4435, 0.673], ["C", "4a", 0.286, 0.317, 0.1683], ["C", "4a", 0.368, 0.4358, 0.6091], ["C", "4a", 0.3744, 0.1856, 0.581], ["C", "4a", 0.3774, 0.3236, 0.1048], ["C", "4a", 0.4142, 0.3117, 0.5682], ["C", "4a", 0.4183, 0.4466, 0.0769], ["C", "4a", 0.4252, 0.0756, 0.5289], ["Cl", "4a", 0.0864, 0.2387, 0.4648], ["Cl", "4a", 0.1989, 0.039, 0.8701]], "relaxed_in": "r²SCAN+rVV10", "starting_structure": "a measured one from the Crystallography Open Database"}, "values": {"sites": {"Au": {"isomer_shift_mm_per_s": null, "quadrupole_splitting_mm_per_s": 2.31, "Vzz_1e21_V_per_m2": 21.1, "asymmetry": 0.44, "Vzz_axis": "at 90° to its shortest bond (to C)"}}}, "ground_state": {"method": "r²SCAN+rVV10", "program": "dft", "energy_above_hull_meV_per_atom": 229, "magnetic_order": "none"}, "notes_on_the_results": {"notes": ["The parameters are for atoms at rest. Velocities are for the γ ray of 77.3 keV. The splitting has the sign of eQVzz, for the ground level's tabulated quadrupole moment Q of +547 mb (Stone, IAEA, INDC(NDS)-0833, 2021).", "At Au the isomer shift comes out as +2.34 mm/s.", "By Löwdin's projections in the DFT code, Au's d orbitals hold 9.20 electrons, and dxy + dx²−y² − (dxz + dyz)/2 − dz² is −0.55, with z along the axis of Vzz. These counts move charge from anions to cations, so they compare only between sites with like neighbours, and to about 0.03 electron. A positive imbalance makes Vzz more positive, but uneven p orbitals, which aren't counted, often outweigh it.", "The isomer shift is against a source in Pt, from the density at the nucleus by a straight line that is fitted to the measured shifts of 12 sites. It misses those by nearly a fifth of their range, so the shift isn't given as a value.", "The remaining notes are on the crystal's structure and ground state.", "Its volume ends 6% smaller and its cell's c ends 6% shorter than in the measured structure from which it began. The calculation leaves out thermal and zero-point expansion."]}, "run_times": {"this_property": ["r²SCAN+rVV10 single point with electric field gradients (46 atoms, 80 k-points): 2.3 min on 4 vCPUs (Intel Xeon).", "r²SCAN+rVV10 single point (46 atoms, 80 k-points): 22 s on 16 vCPUs (AMD EPYC).", "Together these used 15 vCPU-minutes."]}}